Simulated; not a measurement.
{"series": "H on the dangling bonds in a stack of Al-doped HfO₂/SiO₂ on Si(001)", "what_changes": "the site", "about": "These values are gathered from the members' own records, and the series may have further members that aren't given here. A pair of members is compared in the methods that have both. The methods disagree on it if two put it in opposite orders, each by more than any stated margin, and it's otherwise too close to tell if one is within that margin. Signs are counted likewise. A percentage is null where the mean size is within the margin. Agreement between methods doesn't show that they're right.", "quantities": [{"quantity": "the binding energy against the free atoms or radicals, in eV, with the Fermi level at mid-gap in Si", "methods_and_checks": ["Plane-wave PAW DFT, with waves that fade out about a cutoff of 510 eV and end at 561, the one k-point (¼, ¼, ¼) and 0.01 eV of Gaussian smearing. The meta-GGA r²SCAN and the screened hybrid HSE06 each relaxed all the atoms, at a fixed lattice. The learned potential PET-MAD proposed the forms. Each defect is in its lowest held charge, and a group such as OH is whole unless a note says otherwise. A layer's band edges are calculated apart, in the same functional on a k-mesh, and lined up by the potential at its inner atoms. They are the bulk material's, and lack a thin layer's confinement, though a monolayer's are those of the lone sheet. A crystal's have r²SCAN's shift from spin–orbit coupling, which nothing else has, and a glass's lie in the tails of its bands. Against 10 measured activation energies of H₂'s reaction with dangling bonds and of the H's loss, with zero-point terms, HSE06 was 0.35 eV off on average (16% of their size). That missed our marks, but beat predicting no change between like cases. The others' mean misses were: HISS 0.36 eV (17%), r²SCAN 0.39 eV (18%). At the Si and Ge of a channel, its barriers counted from H₂ in the gas were on average 0.33 eV too low (21%), and its energies to free an H atom 0.48 eV too high (18%). Some of the measured barriers count from H₂ dissolved in the oxide, which could move that first error by 0.1 eV (6%) either way. Those are all in Si, SiGe, SiC or SiO₂, and no other material's, passivant's or step's energy was checked. r²SCAN's anharmonic X–H stretches were on average 2.6% from 12 measured ones, some of them on free surfaces. That failed our check, as it did no better between like cases than predicting no change. Against 10 measured levels of dangling bonds at Si and SiC under SiO₂, HSE06 was 0.58 eV off on average (28% of the gap). That failed our check, as it did no better between like cases than predicting no change. On Si its +1/0 levels were on average 0.31 eV too low (28%), and its 0/−1 levels 0.13 eV too high (12%). On SiC those of a C adatom over a second-layer C, which may not be the measured centre, were 2.01 eV too high (62%). Against 46 measured levels of main-group defects in bulk crystals, placed in the middle of such stacks' channels, HSE06 gave a value for 43, and was 0.13 eV off on average (7% of the gap). That missed our marks, but beat predicting no change between like cases. Against 24 measured levels of transition metals placed likewise, HSE06 was 0.18 eV off on average (13% of the gap). That passed our check. Against 9 measured levels in insulators, which are less surely assigned, HSE06 gave a value for 7, and was 0.54 eV off on average (8% of the insulator's calculated gap), mostly too low. That missed our marks, but beat predicting no change between like cases. Against 36 measured valence offsets at insulators, HSE06 was 0.73 eV off on average (36% of their size), mostly too low. That missed our marks, but beat predicting no change between like cases. HSE06's isotropic hyperfine couplings were a median of 22% from 9 measured ones. That missed our marks, but beat predicting no change between like cases."], "members": [{"member": "a dangling bond on Si, backed by two Si and one O, at H101, 0.6 Å into the Si from interface 1, the upper (001) face of Si under SiO₂", "HSE06": 3.64, "HISS": 3.71, "r²SCAN": 3.64}, {"member": "a dangling bond on Si, backed by two Si and one O, at H116, 0.5 Å into the Si from interface 4, the lower (001) face of Si under SiO₂", "HSE06": 3.65, "HISS": 3.71, "r²SCAN": 3.66}], "agreement": {"margin": 0.05, "all methods": {"on_each_member's_sign": {"agree": 2, "disagree": 0}, "on_each_pair's_order": {"agree": 0, "disagree": 0, "too_close_to_tell": 1}}, "HISS against HSE06": {"on_each_member's_sign": {"agree": 2, "disagree": 0}, "on_each_pair's_order": {"agree": 0, "disagree": 0, "too_close_to_tell": 1}, "mean_difference": 0.065, "mean_absolute_difference_as_percent_of_the_mean_size": 1.8, "mean_absolute_difference_in_changes_between_members_as_percent_of_their_mean_size": null}, "r²SCAN against HSE06": {"on_each_member's_sign": {"agree": 2, "disagree": 0}, "on_each_pair's_order": {"agree": 0, "disagree": 0, "too_close_to_tell": 1}, "mean_difference": 0.005, "mean_absolute_difference_as_percent_of_the_mean_size": 0.1, "mean_absolute_difference_in_changes_between_members_as_percent_of_their_mean_size": null}}}, {"quantity": "the energy that passivation takes up, in eV, with atoms exchanged with their elements and the Fermi level at mid-gap in Si", "methods_and_checks": ["Plane-wave PAW DFT, with waves that fade out about a cutoff of 510 eV and end at 561, the one k-point (¼, ¼, ¼) and 0.01 eV of Gaussian smearing. The meta-GGA r²SCAN and the screened hybrid HSE06 each relaxed all the atoms, at a fixed lattice. The learned potential PET-MAD proposed the forms. Each defect is in its lowest held charge, and a group such as OH is whole unless a note says otherwise. A layer's band edges are calculated apart, in the same functional on a k-mesh, and lined up by the potential at its inner atoms. They are the bulk material's, and lack a thin layer's confinement, though a monolayer's are those of the lone sheet. A crystal's have r²SCAN's shift from spin–orbit coupling, which nothing else has, and a glass's lie in the tails of its bands. Against 10 measured activation energies of H₂'s reaction with dangling bonds and of the H's loss, with zero-point terms, HSE06 was 0.35 eV off on average (16% of their size). That missed our marks, but beat predicting no change between like cases. The others' mean misses were: HISS 0.36 eV (17%), r²SCAN 0.39 eV (18%). At the Si and Ge of a channel, its barriers counted from H₂ in the gas were on average 0.33 eV too low (21%), and its energies to free an H atom 0.48 eV too high (18%). Some of the measured barriers count from H₂ dissolved in the oxide, which could move that first error by 0.1 eV (6%) either way. Those are all in Si, SiGe, SiC or SiO₂, and no other material's, passivant's or step's energy was checked. r²SCAN's anharmonic X–H stretches were on average 2.6% from 12 measured ones, some of them on free surfaces. That failed our check, as it did no better between like cases than predicting no change. Against 10 measured levels of dangling bonds at Si and SiC under SiO₂, HSE06 was 0.58 eV off on average (28% of the gap). That failed our check, as it did no better between like cases than predicting no change. On Si its +1/0 levels were on average 0.31 eV too low (28%), and its 0/−1 levels 0.13 eV too high (12%). On SiC those of a C adatom over a second-layer C, which may not be the measured centre, were 2.01 eV too high (62%). Against 46 measured levels of main-group defects in bulk crystals, placed in the middle of such stacks' channels, HSE06 gave a value for 43, and was 0.13 eV off on average (7% of the gap). That missed our marks, but beat predicting no change between like cases. Against 24 measured levels of transition metals placed likewise, HSE06 was 0.18 eV off on average (13% of the gap). That passed our check. Against 9 measured levels in insulators, which are less surely assigned, HSE06 gave a value for 7, and was 0.54 eV off on average (8% of the insulator's calculated gap), mostly too low. That missed our marks, but beat predicting no change between like cases. Against 36 measured valence offsets at insulators, HSE06 was 0.73 eV off on average (36% of their size), mostly too low. That missed our marks, but beat predicting no change between like cases. HSE06's isotropic hyperfine couplings were a median of 22% from 9 measured ones. That missed our marks, but beat predicting no change between like cases."], "members": [{"member": "a dangling bond on Si, backed by two Si and one O, at H101, 0.6 Å into the Si from interface 1, the upper (001) face of Si under SiO₂", "HSE06": -1.38, "HISS": -1.45, "r²SCAN": -1.31}, {"member": "a dangling bond on Si, backed by two Si and one O, at H116, 0.5 Å into the Si from interface 4, the lower (001) face of Si under SiO₂", "HSE06": -1.38, "HISS": -1.45, "r²SCAN": -1.33}], "agreement": {"margin": 0.05, "all methods": {"on_each_member's_sign": {"agree": 2, "disagree": 0}, "on_each_pair's_order": {"agree": 0, "disagree": 0, "too_close_to_tell": 1}}, "HISS against HSE06": {"on_each_member's_sign": {"agree": 2, "disagree": 0}, "on_each_pair's_order": {"agree": 0, "disagree": 0, "too_close_to_tell": 1}, "mean_difference": -0.07, "mean_absolute_difference_as_percent_of_the_mean_size": 5.1, "mean_absolute_difference_in_changes_between_members_as_percent_of_their_mean_size": null}, "r²SCAN against HSE06": {"on_each_member's_sign": {"agree": 2, "disagree": 0}, "on_each_pair's_order": {"agree": 0, "disagree": 0, "too_close_to_tell": 1}, "mean_difference": 0.06, "mean_absolute_difference_as_percent_of_the_mean_size": 4.3, "mean_absolute_difference_in_changes_between_members_as_percent_of_their_mean_size": null}}}]}